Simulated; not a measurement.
{"material": "amorphous SiO₂/largely crystalline HfO₂ with an oxide layer of 75% Yb and 25% Ti", "family": "dipole layers between amorphous silica and largely crystalline hafnia", "design": {"dopant": "Ti", "codopant": "Yb", "share": 75}, "added_cations_1e14_per_cm2": {"Ti": 1.81, "Yb": 5.44}, "method": "Learned potentials made this structure. NEP89 quenched the two films, and PET-MAD relaxed them, and then, with every mass set to 25 u, melted the middle of the stack at 5000 K, held it at 3200 K for 4.5 ps, cooled it to 1400 K in 9 ps and then to 100 K, and relaxed it. r²SCAN in VASP at 420 eV (PAW, Γ point, dipole correction) then relaxed it for up to 12 steps, towards 0.12 eV/Å. Atoms tagged 0 stayed where the potentials put them, and those tagged 2 moved as one body. A threshold shift is the vacuum step of a blank, which is the same stack with a layer of HfO₂, less this stack's. The learned potential is poor for open 4f shells, so it melted Lu in place of Yb, and only the DFT relaxation tells the two apart. There Yb is trivalent, with its 4f electrons held in the core, so their levels are left out of the gap. Our DFT code has no PAW file of Eu, Gd or Yb with 4f in the core, so VASP calculated these cells. The undoped ones are our DFT code's.", "check_against_measurements": "This method missed its check: for six elements, differences between mean shifts were 0.32 V off, where 0.25 was allowed and predicting no change gives 0.44. That supports a large change's direction, and not its size. The other quantities are unchecked. Measured with Ti alone, in other stacks: about +0.25 V for 1 nm of its oxide (Maeng et al., Applied Physics Letters 96, 082905, 2010). No measured shift was compared for Yb.", "limits": "There is no silicon channel, gate metal or fixed charge, and the layer was put at the interface by hand. The potentials have no explicit long-range electrostatics. PET-MAD's energies favour large dipoles more than r²SCAN's do, so it probably exaggerates differences between layers. The slab's free faces can set its gap. The melt's height is fixed by an assumed volume for each oxide, which the added thickness mostly repeats.", "note": "This is one small glass. Its step scatters from glass to glass by 0.6 to 1.2 V, depending on the layer, so only the mean of many is a prediction. A state's shares are of its weight inside VASP's PAW spheres, and another division would give other shares.", "zero_of_the_shifts": "The blank only adds HfO₂ to HfO₂, which should shift nothing, yet its vacuum step lies 0.26 ± 0.05 V from that of the stack with no layer, for an unknown cause. So the zero of these shifts is unsure by about that much, and those from the blank were mostly more negative than the measured ones. This layer's mean shift is negative from the blank and positive from the stack with no layer, so the calculation doesn't show which way it moves a threshold.", "threshold_shift_of_all_cells_V": {"mean": -0.137, "standard_error": 0.068, "cells": 126, "mean_from_the_stack_with_no_layer": 0.123}, "r2SCAN": {"vacuum_step_hafnia_less_silica_eV": -1.19, "slab_gap_eV": 2.627, "highest_filled_state_shares": {"Si": 0.0, "O": 0.94, "Hf": 0.06, "Yb": 0.0, "Ti": 0.0}, "lowest_empty_state_shares": {"Si": 0.0, "O": 0.1, "Hf": 0.04, "Yb": 0.01, "Ti": 0.86}, "threshold_shift_V": -0.203, "largest_force_left_eV_per_angstrom": 0.158, "dopants": {"Ti": {"effective_coordination_number": 4.2, "oxygen_bond_angstrom": 1.914, "share_of_its_oxygens_on_Si": 0.0, "share_of_its_oxygens_on_Hf": 0.88}, "Yb": {"effective_coordination_number": 5.49, "oxygen_bond_angstrom": 2.205, "share_of_its_oxygens_on_Si": 0.43, "share_of_its_oxygens_on_Hf": 0.74}}, "Si_O_Si_bridges": 41, "oxygens_on_one_Si": 14, "O_O_bonds": 0}, "structure_from_the_learned_potentials": {"cell_angstrom": [10.5, 10.5, 29.0], "elements": "Si O O O O O O O O O Si Si O Si O O O O O Si O O Si Si Si O O Si O O O O O Si Si Si Si O O O Si O Si O O Si O Si O O O O O O O Si Si O O Si O Si Si O O Si O O O O O Si Hf Hf O Hf Hf O O O Hf O Hf O O O O O O O O O O O Hf Hf O O O O O O O O O O O Hf O O O Hf O Hf Hf O Hf O O Hf O Hf Hf O O Hf O O Hf O O Hf Hf O Hf O O O Hf O Hf O O Hf O O Yb O O O O O O Yb Yb O Ti O O Yb O O Ti Yb Yb", "tags": "010010000000111110100001100110100011110101010110101010110010011000011110111212122212222222211122112221121221121212111212122211122111212111121221111111111111111111111", "positions_angstrom": [[1.001, 0.464, 6.321], [1.611, 7.806, 11.804], [0.733, 9.462, 5.694], [10.414, 1.648, 5.979], [0.6, 9.362, 10.269], [9.079, 9.995, 8.658], [3.467, 5.588, 7.533], [7.79, 6.24, 5.333], [2.524, 7.428, 5.708], [0.857, 7.606, 7.646], [3.625, 1.691, 6.784], [9.263, 5.832, 5.915], [8.032, 4.457, 12.721], [4.806, 2.71, 11.403], [2.22, 4.186, 14.497], [7.132, 6.516, 11.777], [5.478, 8.435, 12.276], [1.061, 4.887, 7.882], [10.25, 9.428, 12.862], [0.24, 6.236, 8.275], [2.949, 3.075, 7.271], [9.174, 3.035, 8.012], [0.988, 7.881, 6.043], [7.131, 4.863, 11.445], [2.047, 3.923, 11.118], [4.939, 6.402, 5.384], [7.831, 2.153, 5.955], [9.765, 2.347, 11.158], [0.174, 6.346, 9.911], [4.55, 7.909, 7.465], [4.976, 2.173, 9.918], [6.599, 3.22, 8.012], [0.977, 0.293, 7.926], [2.572, 4.368, 8.145], [9.556, 9.645, 14.332], [0.038, 10.467, 9.234], [0.757, 6.515, 11.392], [7.444, 8.937, 10.497], [10.41, 6.859, 5.323], [5.053, 1.684, 12.603], [3.802, 6.824, 6.5], [8.338, 2.526, 10.333], [9.294, 2.764, 6.389], [7.597, 4.763, 9.874], [5.089, 1.95, 6.117], [6.345, 7.859, 11.099], [2.762, 4.108, 9.695], [7.906, 3.385, 8.99], [0.517, 3.466, 11.056], [3.947, 0.714, 8.018], [3.256, 3.183, 11.926], [9.305, 6.053, 7.54], [10.465, 1.205, 10.258], [6.349, 5.993, 7.495], [1.971, 5.424, 11.789], [4.635, 6.651, 15.556], [7.565, 9.588, 8.988], [6.233, 4.165, 5.558], [2.232, 10.304, 12.331], [6.339, 5.727, 5.888], [6.504, 0.295, 8.763], [4.974, 0.643, 9.263], [1.055, 9.37, 11.858], [2.498, 0.951, 5.873], [7.126, 8.416, 7.97], [6.422, 2.822, 6.425], [9.533, 4.225, 5.663], [10.355, 6.27, 12.721], [5.625, 7.196, 9.788], [5.649, 4.117, 11.647], [4.49, 10.141, 10.373], [5.906, 7.376, 8.2], [2.013, 3.016, 19.459], [8.829, 3.13, 19.541], [3.593, 1.754, 19.76], [8.787, 6.971, 23.248], [6.789, 9.059, 16.277], [1.783, 8.225, 21.664], [3.547, 9.498, 19.994], [1.786, 0.25, 21.859], [3.536, 9.637, 22.148], [5.286, 8.225, 21.666], [6.05, 2.014, 16.292], [0.039, 5.821, 23.672], [3.536, 3.014, 23.619], [8.786, 5.498, 21.862], [0.036, 8.261, 23.621], [5.284, 2.974, 21.663], [7.032, 3.013, 23.618], [7.035, 8.263, 23.624], [3.537, 0.574, 23.672], [10.456, 9.482, 19.977], [8.856, 4.916, 15.237], [9.441, 2.225, 12.706], [3.536, 4.386, 22.148], [0.036, 9.636, 22.15], [5.683, 7.795, 15.173], [3.298, 7.107, 19.393], [0.037, 3.012, 23.617], [7.035, 0.574, 23.677], [1.786, 2.976, 21.663], [5.369, 8.954, 17.729], [5.883, 6.364, 19.003], [3.537, 5.823, 23.675], [3.539, 4.256, 19.967], [8.785, 8.225, 21.666], [5.288, 0.249, 21.858], [5.17, 8.223, 19.558], [3.321, 6.931, 16.529], [5.285, 5.5, 21.859], [2.244, 7.932, 14.457], [7.036, 9.636, 22.152], [2.095, 4.255, 17.711], [1.788, 6.97, 23.246], [5.568, 2.507, 19.594], [6.072, 0.181, 15.53], [1.839, 6.1, 13.965], [8.785, 0.249, 21.863], [0.507, 7.13, 17.996], [5.287, 1.721, 23.246], [7.382, 1.565, 19.796], [8.786, 1.721, 23.248], [5.286, 6.971, 23.248], [7.034, 5.824, 23.672], [8.052, 2.25, 16.42], [1.962, 3.026, 16.159], [6.918, 9.34, 20.038], [0.037, 0.573, 23.673], [1.787, 1.722, 23.246], [0.087, 2.62, 15.582], [3.956, 2.511, 15.722], [1.575, 8.226, 19.429], [7.035, 4.386, 22.148], [5.419, 1.184, 18.038], [0.037, 4.386, 22.147], [8.335, 9.866, 17.526], [7.045, 4.16, 19.959], [7.983, 6.765, 17.002], [8.589, 10.324, 19.435], [1.789, 5.5, 21.856], [8.598, 2.924, 14.463], [3.532, 8.264, 23.618], [8.785, 2.975, 21.664], [1.442, 8.052, 16.281], [1.876, 1.674, 17.736], [8.438, 8.451, 14.587], [8.475, 6.403, 13.713], [0.467, 6.348, 15.515], [0.166, 9.532, 15.585], [8.756, 4.612, 18.023], [5.45, 5.582, 16.515], [8.904, 0.585, 14.656], [4.078, 5.865, 14.216], [3.536, 0.279, 18.247], [4.298, 10.14, 12.4], [6.492, 3.139, 14.591], [6.831, 5.269, 17.976], [0.151, 3.883, 20.004], [9.699, 1.481, 18.779], [9.803, 0.925, 16.668], [2.035, 9.27, 17.783], [5.783, 3.668, 17.884], [9.487, 5.855, 16.834], [3.816, 5.498, 18.194], [4.451, 3.705, 14.035]]}, "structure_after_r2SCAN": {"cell_angstrom": [10.5, 10.5, 29.0], "elements": "Si O O O O O O O O O Si Si O Si O O O O O Si O O Si Si Si O O Si O O O O O Si Si Si Si O O O Si O Si O O Si O Si O O O O O O O Si Si O O Si O Si Si O O Si O O O O O Si Hf Hf O Hf Hf O O O Hf O Hf O O O O O O O O O O O Hf Hf O O O O O O O O O O O Hf O O O Hf O Hf Hf O Hf O O Hf O Hf Hf O O Hf O O Hf O O Hf Hf O Hf O O O Hf O Hf O O Hf O O Yb O O O O O O Yb Yb O Ti O O Yb O O Ti Yb Yb", "tags": "010010000000111110100001100110100011110101010110101010110010011000011110111212122212222222211122112221121221121212111212122211122111212111121221111111111111111111111", "positions_angstrom": [[1.001, 0.464, 6.321], [1.691, 7.741, 11.637], [0.733, 9.462, 5.694], [10.414, 1.648, 5.979], [0.665, 9.359, 10.204], [9.079, 9.995, 8.658], [3.467, 5.588, 7.533], [7.79, 6.24, 5.333], [2.524, 7.428, 5.708], [0.857, 7.606, 7.646], [3.625, 1.691, 6.784], [9.263, 5.832, 5.915], [8.061, 4.341, 12.643], [4.83, 2.69, 11.348], [2.269, 3.868, 14.47], [7.169, 6.476, 11.772], [5.504, 8.409, 12.273], [1.061, 4.887, 7.882], [10.23, 9.212, 12.695], [0.24, 6.236, 8.275], [2.949, 3.075, 7.271], [9.174, 3.035, 8.012], [0.988, 7.881, 6.043], [7.142, 4.85, 11.423], [2.07, 3.821, 11.078], [4.939, 6.402, 5.384], [7.831, 2.153, 5.955], [9.775, 2.296, 11.106], [0.163, 6.308, 9.892], [4.55, 7.909, 7.465], [5.017, 2.177, 9.863], [6.599, 3.22, 8.012], [0.977, 0.293, 7.926], [2.572, 4.368, 8.145], [9.48, 9.344, 14.126], [0.046, 10.446, 9.206], [0.82, 6.449, 11.336], [7.459, 8.93, 10.497], [10.41, 6.859, 5.323], [5.107, 1.653, 12.541], [3.802, 6.824, 6.5], [8.34, 2.504, 10.316], [9.294, 2.764, 6.389], [7.613, 4.76, 9.852], [5.089, 1.95, 6.117], [6.394, 7.821, 11.115], [2.78, 4.034, 9.667], [7.906, 3.385, 8.99], [0.519, 3.427, 11.074], [3.947, 0.714, 8.018], [3.265, 3.068, 11.87], [9.305, 6.053, 7.54], [10.496, 1.21, 10.181], [6.349, 5.993, 7.495], [2.042, 5.34, 11.704], [4.549, 6.174, 15.206], [7.565, 9.588, 8.988], [6.233, 4.165, 5.558], [2.231, 10.208, 12.382], [6.339, 5.727, 5.888], [6.504, 0.295, 8.763], [4.974, 0.634, 9.26], [1.104, 9.271, 11.781], [2.498, 0.951, 5.873], [7.126, 8.416, 7.97], [6.422, 2.822, 6.425], [9.533, 4.225, 5.663], [10.453, 6.108, 12.646], [5.644, 7.198, 9.79], [5.667, 4.084, 11.618], [4.476, 10.173, 10.402], [5.906, 7.376, 8.2], [1.943, 2.358, 19.108], [8.759, 2.477, 19.18], [3.528, 1.103, 19.398], [8.731, 6.271, 22.872], [6.775, 8.58, 15.987], [1.728, 7.526, 21.287], [3.492, 8.832, 19.645], [1.731, -0.449, 21.482], [3.48, 8.938, 21.771], [5.23, 7.526, 21.289], [6.105, 1.445, 16.036], [-0.017, 5.122, 23.295], [3.48, 2.315, 23.242], [8.73, 4.799, 21.486], [-0.02, 7.561, 23.244], [5.229, 2.275, 21.286], [6.976, 2.314, 23.241], [6.98, 7.564, 23.247], [3.482, -0.125, 23.296], [10.412, 8.792, 19.645], [9.005, 4.343, 15.169], [9.484, 2.029, 12.639], [3.48, 3.686, 21.771], [-0.02, 8.936, 21.774], [5.665, 7.283, 15.007], [3.272, 6.452, 18.987], [-0.019, 2.313, 23.24], [6.979, -0.126, 23.3], [1.731, 2.276, 21.286], [5.28, 8.458, 17.43], [5.839, 5.786, 18.496], [3.481, 5.124, 23.298], [3.506, 3.582, 19.599], [8.729, 7.526, 21.289], [5.232, -0.45, 21.482], [5.118, 7.591, 19.187], [3.179, 6.308, 16.147], [5.229, 4.8, 21.482], [2.194, 7.623, 14.266], [6.98, 8.937, 21.776], [2.052, 3.612, 17.412], [1.732, 6.271, 22.869], [5.48, 1.905, 19.248], [6.045, -0.333, 15.173], [1.91, 5.727, 13.834], [8.729, -0.45, 21.486], [0.44, 6.537, 17.739], [5.231, 1.022, 22.869], [7.313, 0.94, 19.439], [8.73, 1.022, 22.871], [5.23, 6.272, 22.872], [6.979, 5.125, 23.296], [8.071, 1.761, 16.468], [2.001, 2.43, 15.834], [6.871, 8.674, 19.684], [-0.019, -0.126, 23.296], [1.731, 1.023, 22.869], [0.111, 2.087, 15.366], [3.988, 1.929, 15.434], [1.584, 7.601, 19.138], [6.979, 3.687, 21.771], [5.387, 0.613, 17.711], [-0.019, 3.687, 21.77], [8.304, 9.339, 17.231], [6.96, 3.51, 19.597], [7.98, 6.269, 16.63], [8.537, 9.692, 19.152], [1.733, 4.801, 21.479], [8.683, 2.486, 14.412], [3.476, 7.565, 23.241], [8.729, 2.276, 21.287], [1.31, 7.653, 15.99], [1.79, 1.035, 17.382], [8.367, 8.16, 14.39], [8.686, 6.022, 13.803], [0.268, 6.061, 15.225], [0.098, 9.16, 15.371], [8.716, 4.159, 17.862], [5.27, 4.87, 15.933], [8.84, 0.27, 14.511], [4.025, 5.584, 13.772], [3.521, -0.354, 17.9], [4.341, 10.101, 12.438], [6.624, 2.702, 14.518], [6.831, 4.608, 17.617], [0.092, 3.228, 19.649], [9.746, 0.811, 18.648], [9.89, 0.446, 16.536], [1.96, 8.718, 17.526], [5.64, 3.132, 17.548], [9.556, 5.429, 16.728], [3.786, 4.827, 17.802], [4.629, 3.436, 14.042]]}, "run_times": ["melt and quench of 2 cells with the learned potential PET-MAD, 64 runs (165 atoms): 2,220 to 6,643 s each on 4 vCPUs (AMD EPYC, Intel Xeon).", "r²SCAN relaxation in VASP, 127 runs (165 atoms): 1,233 to 15,288 s each on 16 vCPUs (AMD EPYC, Intel Xeon).", "HSE06 single point in VASP, 4 runs (165 atoms): 1,239 to 1,842 s each on 16 vCPUs (AMD EPYC, Intel Xeon)."]}